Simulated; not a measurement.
{"formula": "Na3MoO4Cl", "space_group": "P4/nmm", "property": "spin–orbit splittings at the band edges", "method": {"name": "r²SCAN with spin–orbit coupling", "program": "dft", "known_error": "In our tests on 11 semiconductors with no atom heavier than tellurium, r²SCAN's split-off energies were typically 5% under the measured ones (in Carrier and Wei, arXiv:cond-mat/0403409), while its gaps are usually too narrow, and its spin splittings have had only one test against measurement (Sakano et al., arXiv:1205.3005)."}, "notes": ["The bands, and so the gap, were made self-consistent with spin–orbit coupling, with no atom moved.", "The crystal has an inversion, which with time reversal keeps every level twofold, so no band's spins are split.", "The remaining notes are on the crystal's structure and ground state.", "In a wide-gap oxide of Ti, V, Nb, Ta, Mo or W, the gap in r²SCAN is typically 0 to 15% below the measured edge of absorption, by our tests."], "values": {"r²SCAN_gap_without_the_coupling_eV": 4.8, "r²SCAN_gap_with_the_coupling_eV": 4.79, "valence_top_at": "Z", "conduction_bottom_at": "Γ", "valence_spin_splitting_meV": 0, "valence_spin_splitting_coefficient_α_eV_Å": 0, "conduction_spin_splitting_meV": 0, "conduction_spin_splitting_coefficient_α_eV_Å": 0}, "structure": {"origin_choice": 2, "cell": {"a": 7.456, "c": 5.304}, "sites": [["Na", "2c", 0.25, 0.25, 0.3566], ["Na", "4d", 0, 0, 0], ["Mo", "2b", 0.75, 0.25, 0.5], ["O", "8i", 0.25, 0.5602, 0.299], ["Cl", "2c", 0.25, 0.25, 0.8415]], "relaxed_in": "r²SCAN", "starting_structure": "a measured one from the Crystallography Open Database"}, "ground_state": {"method": "r²SCAN", "program": "dft", "energy_above_hull_meV_per_atom": 1, "magnetic_order": "none"}, "notes_on_the_results": {"notes": ["Without the coupling, neither edge is a threefold level that lies clear of the other bands, so no split-off energy is given."]}, "run_times": {"this_property": ["r²SCAN+SOC single point with band energies (18 atoms, 45 k-points, with a search for the band edges over many further k-points): 14 s on 16 vCPUs (Intel Xeon)."]}}